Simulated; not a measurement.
{"formula": "NbF5", "space_group": "C2/m", "property": "cell", "units": {"volume": "Å³ per atom", "a": "Å", "b": "Å", "c": "Å", "β": "degrees"}, "notes": ["A calculated cell leaves out zero-point and thermal expansion, unless its method names them.", "The starting structure is a calculated one from the Materials Project, with 24 atoms in the primitive cell.", "A method without structure_from relaxed the crystal itself. Its time sums all of its runs on this crystal, with any search of magnetic orders. A method with structure_from starts from that ground state, whose runs its time leaves out, and so does one with relaxed_again_from, which then relaxes the crystal by its own method. Runs on elements and free atoms, which many crystals share, are mostly left out too. Machines differ, so like runs' times can differ severalfold. K-points are counted before symmetry."], "notes_on_several_methods": [{"methods": ["MACE-MPA-0 (a learned potential that was trained on PBE), at its own relaxed structure and not DFT's", "PET-MAD (a learned potential that was trained on r²SCAN), at its own relaxed structure and not DFT's", "PET-OMat (a learned potential that was trained on PBE), at its own relaxed structure and not DFT's", "PET-OMATPES (a learned potential that was trained on r²SCAN), at its own relaxed structure and not DFT's"], "note": "If its parts are held together only weakly, the volume can be far off, since the energy then changes little with the gaps between them and no potential has dispersion."}], "caution": "Some of these results are doubtful; see the notes after them.", "calculated": {"learned potentials": [{"method": "MACE-MPA-0 (a learned potential that was trained on PBE), at its own relaxed structure and not DFT's", "program": "UPET 0.3.1; MACE 0.3.16; ASE 3.30", "calculation": "a look by learned potentials", "caution": "Some of these results are doubtful; see the notes after them.", "values": {"volume": 17.96}, "vCPU_hours": 0.51, "longest_run": "The learned potentials MACE-MPA-0, PET-MAD, PET-OMat and PET-OMATPES, relaxation in each (24 atoms): 74 s on 4 vCPUs (AMD EPYC)", "time_is_shared_with": ["PET-MAD", "PET-OMATPES", "PET-OMat"]}, {"method": "PET-MAD (a learned potential that was trained on r²SCAN), at its own relaxed structure and not DFT's", "program": "UPET 0.3.1; MACE 0.3.16; ASE 3.30", "calculation": "a look by learned potentials", "caution": "Some of these results are doubtful; see the notes after them.", "values": {"volume": 14.45}, "vCPU_hours": 0.51, "longest_run": "The learned potentials MACE-MPA-0, PET-MAD, PET-OMat and PET-OMATPES, relaxation in each (24 atoms): 74 s on 4 vCPUs (AMD EPYC)", "time_is_shared_with": ["PET-OMATPES", "PET-OMat", "MACE-MPA-0"]}, {"method": "PET-OMat (a learned potential that was trained on PBE), at its own relaxed structure and not DFT's", "program": "UPET 0.3.1; MACE 0.3.16; ASE 3.30", "calculation": "a look by learned potentials", "caution": "Some of these results are doubtful; see the notes after them.", "values": {"volume": 17.09}, "vCPU_hours": 0.51, "longest_run": "The learned potentials MACE-MPA-0, PET-MAD, PET-OMat and PET-OMATPES, relaxation in each (24 atoms): 74 s on 4 vCPUs (AMD EPYC)", "time_is_shared_with": ["PET-MAD", "PET-OMATPES", "MACE-MPA-0"]}, {"method": "PET-OMATPES (a learned potential that was trained on r²SCAN), at its own relaxed structure and not DFT's", "program": "UPET 0.3.1; MACE 0.3.16; ASE 3.30", "calculation": "a look by learned potentials", "caution": "Some of these results are doubtful; see the notes after them.", "values": {"volume": 13.93}, "vCPU_hours": 0.51, "longest_run": "The learned potentials MACE-MPA-0, PET-MAD, PET-OMat and PET-OMATPES, relaxation in each (24 atoms): 74 s on 4 vCPUs (AMD EPYC)", "time_is_shared_with": ["PET-MAD", "PET-OMat", "MACE-MPA-0"]}], "the local density approximation": [{"method": "LDA", "program": "our DFT code", "values": {"volume": 12.78, "a": 9.241, "b": 13.988, "c": 4.801, "β": 98.69}, "vCPU_hours": 0.2, "longest_run": "Our DFT code, LDA single point (24 atoms, 36 k-points, spin-polarised): 23 s on 4 vCPUs (AMD EPYC)"}], "GGAs": [{"method": "BLYP", "program": "our DFT code", "caution": "Some of these results are doubtful; see the notes after them.", "values": {"volume": 72.81, "a": 14.933, "b": 22.459, "c": 10.587, "β": 100.19}, "vCPU_hours": 1.2, "longest_run": "Our DFT code, BLYP relaxation, unconverged (24 atoms, 36 k-points, 30 steps): 3.6 min on 16 vCPUs (Intel Xeon)"}, {"method": "PBE", "program": "VASP 6.6.1", "caution": "Some of these results are doubtful; see the notes after them.", "values": {"volume": 19.88, "a": 10.455, "b": 15.333, "c": 5.954, "β": 91.01}}, {"method": "PBE", "program": "our DFT code", "caution": "Some of these results are doubtful; see the notes after them.", "values": {"volume": 19.88, "a": 10.482, "b": 15.289, "c": 5.955, "β": 90.67}, "vCPU_hours": 0.23, "longest_run": "Our DFT code, PBE relaxation (24 atoms, 36 k-points, 14 steps): 20 s on 16 vCPUs (Intel Xeon)"}, {"method": "PBEsol", "program": "our DFT code", "caution": "Some of these results are doubtful; see the notes after them.", "values": {"volume": 18.67, "a": 10.308, "b": 15.002, "c": 5.801, "β": 92.13}, "vCPU_hours": 0.28, "longest_run": "Our DFT code, PBEsol single point (24 atoms, 36 k-points, spin-polarised): 26 s on 4 vCPUs (AMD EPYC)"}, {"method": "PBEsol", "program": "VASP 6.6.1", "caution": "Some of these results are doubtful; see the notes after them.", "values": {"volume": 18.87, "a": 10.394, "b": 15.048, "c": 5.798, "β": 93.01}}, {"method": "revPBE", "program": "our DFT code", "caution": "Some of these results are doubtful; see the notes after them.", "values": {"volume": 28.86, "a": 11.978, "b": 16.76, "c": 6.901, "β": 91.02}, "vCPU_hours": 0.35, "longest_run": "Our DFT code, revPBE relaxation (24 atoms, 36 k-points, 19 steps): 41 s on 16 vCPUs (AMD EPYC)"}, {"method": "RPBE", "program": "our DFT code", "caution": "Some of these results are doubtful; see the notes after them.", "values": {"volume": 22.47, "a": 10.954, "b": 15.593, "c": 6.332, "β": 85.61}, "vCPU_hours": 0.34, "longest_run": "Our DFT code, RPBE relaxation (24 atoms, 36 k-points, 18 steps): 30 s on 16 vCPUs (Intel Xeon)"}], "GGAs with dispersion forces": [{"method": "BEEF-vdW", "program": "VASP 6.6.1", "values": {"volume": 15.86, "a": 9.822, "b": 14.688, "c": 5.295, "β": 94.58}}, {"method": "optB86b-vdW", "program": "VASP 6.6.1", "values": {"volume": 14.24, "a": 9.543, "b": 14.392, "c": 5.021, "β": 97.66}}, {"method": "optB88-vdW", "program": "VASP 6.6.1", "values": {"volume": 14.06, "a": 9.511, "b": 14.365, "c": 4.988, "β": 98.01}}, {"method": "PBE+D3", "program": "our DFT code", "values": {"volume": 15.4, "a": 9.75, "b": 14.629, "c": 5.21, "β": 95.79}, "vCPU_hours": 0.21, "longest_run": "Our DFT code, PBE+D3 single point (24 atoms, 36 k-points, spin-polarised): 15 s on 4 vCPUs (AMD EPYC)"}, {"method": "rev-vdW-DF2", "program": "VASP 6.6.1", "values": {"volume": 14.64, "a": 9.616, "b": 14.482, "c": 5.086, "β": 97.05}}, {"method": "revPBE+D3", "program": "our DFT code", "values": {"volume": 15.91, "a": 9.846, "b": 14.757, "c": 5.28, "β": 95.47}, "vCPU_hours": 0.28, "longest_run": "Our DFT code, revPBE+D3 relaxation (24 atoms, 36 k-points, 9 steps): 19 s on 16 vCPUs (Intel Xeon)"}, {"method": "rVV10", "program": "VASP 6.6.1", "values": {"volume": 14.01, "a": 9.498, "b": 14.373, "c": 4.977, "β": 98.28}}, {"method": "vdW-DF-cx", "program": "VASP 6.6.1", "values": {"volume": 15.53, "a": 9.775, "b": 14.641, "c": 5.231, "β": 95.51}}, {"method": "vdW-DF2", "program": "VASP 6.6.1", "values": {"volume": 14.85, "a": 9.666, "b": 14.604, "c": 5.092, "β": 97.43}}, {"method": "vdW-DF3-opt2", "program": "VASP 6.6.1", "values": {"volume": 14.14, "a": 9.523, "b": 14.376, "c": 5.004, "β": 97.72}}], "meta-GGAs": [{"method": "LAK", "program": "VASP 6.6.1", "values": {"volume": 13.28, "a": 9.358, "b": 14.189, "c": 4.862, "β": 98.96}}, {"method": "MS2", "program": "VASP 6.6.1", "values": {"volume": 15.84, "a": 9.857, "b": 14.694, "c": 5.277, "β": 95.72}}, {"method": "OFR2", "program": "VASP 6.6.1", "values": {"volume": 14.04, "a": 9.488, "b": 14.292, "c": 5.015, "β": 97.68}}, {"method": "r²SCAN", "program": "our DFT code", "values": {"volume": 14.37, "a": 9.59, "b": 14.437, "c": 5.027, "β": 97.67}, "vCPU_hours": 0.28, "longest_run": "Our DFT code, r²SCAN relaxation (24 atoms, 36 k-points, 7 steps): 14 s on 16 vCPUs (AMD EPYC)"}, {"method": "r²SCAN", "program": "VASP 6.6.1", "values": {"volume": 14.39, "a": 9.58, "b": 14.422, "c": 5.042, "β": 97.56}}, {"method": "r²SCAN", "program": "ABINIT 10.8.3", "values": {"volume": 14.26, "a": 9.567, "b": 14.411, "c": 5.011, "β": 97.88}}, {"method": "r²SCAN+D3", "program": "our DFT code", "values": {"volume": 13.73, "a": 9.453, "b": 14.275, "c": 4.935, "β": 98.21}, "vCPU_hours": 0.25, "longest_run": "Our DFT code, r²SCAN+D3 single point with band energies (24 atoms, 36 k-points, bands at 90 k-points): 14 s on 16 vCPUs (Intel Xeon)"}, {"method": "r²SCAN+D4", "program": "our DFT code", "values": {"volume": 13.87, "a": 9.482, "b": 14.311, "c": 4.955, "β": 98.1}, "vCPU_hours": 0.23, "longest_run": "Our DFT code, r²SCAN+D4 relaxation (24 atoms, 36 k-points, 8 steps): 13 s on 16 vCPUs (Intel Xeon)"}, {"method": "r²SCAN+rVV10", "program": "our DFT code", "values": {"volume": 13.29, "a": 9.361, "b": 14.164, "c": 4.869, "β": 98.75}, "vCPU_hours": 0.25, "longest_run": "Our DFT code, r²SCAN+rVV10 relaxation (24 atoms, 128 k-points, 2 steps): 13 s on 16 vCPUs (Intel Xeon)"}, {"method": "r²SCAN-L", "program": "VASP 6.6.1", "values": {"volume": 14.48, "a": 9.606, "b": 14.479, "c": 5.041, "β": 97.56}}, {"method": "SCAN", "program": "VASP 6.6.1", "values": {"volume": 13.93, "a": 9.488, "b": 14.319, "c": 4.971, "β": 98.13}}], "hybrid functionals": [{"method": "B3LYP", "program": "our DFT code", "caution": "Some of these results are doubtful; see the notes after them.", "values": {"volume": 25.97, "a": 12.314, "b": 16.786, "c": 6.083, "β": 97.46}, "vCPU_hours": 1.2, "longest_run": "Our DFT code, B3LYP relaxation (24 atoms, 12 k-points, 18 steps): 1.9 min on 16 vCPUs (AMD EPYC)"}, {"method": "HSE06", "program": "our DFT code", "caution": "Some of these results are doubtful; see the notes after them.", "values": {"volume": 19.2, "a": 10.42, "b": 15.138, "c": 5.845, "β": 91.92}, "vCPU_hours": 0.88, "longest_run": "Our DFT code, HSE06 relaxation (24 atoms, 12 k-points, 11 steps): 77 s on 16 vCPUs (AMD EPYC)"}, {"method": "HSE06", "program": "VASP 6.6.1", "caution": "Some of these results are doubtful; see the notes after them.", "values": {"volume": 19.08, "a": 10.394, "b": 15.369, "c": 5.746, "β": 93.76}}, {"method": "HSE06+D3", "program": "our DFT code", "values": {"volume": 14.54, "a": 9.595, "b": 14.422, "c": 5.076, "β": 96.48}, "vCPU_hours": 0.52, "longest_run": "Our DFT code, HSE06+D3 relaxation (24 atoms, 12 k-points, 8 steps): 38 s on 16 vCPUs (AMD EPYC)"}, {"method": "HSEsol", "program": "our DFT code", "caution": "Some of these results are doubtful; see the notes after them.", "values": {"volume": 17.39, "a": 10.151, "b": 14.918, "c": 5.527, "β": 94.03}, "vCPU_hours": 10, "longest_run": "Our DFT code, HSEsol relaxation (24 atoms, 12 k-points, 32 steps): 36 min on 16 vCPUs (AMD EPYC)"}, {"method": "PBE0", "program": "our DFT code", "caution": "Some of these results are doubtful; see the notes after them.", "values": {"volume": 19.21, "a": 10.426, "b": 15.124, "c": 5.852, "β": 91.9}, "vCPU_hours": 0.97, "longest_run": "Our DFT code, PBE0 relaxation (24 atoms, 12 k-points, 12 steps): 69 s on 16 vCPUs (AMD EPYC)"}, {"method": "r²SCAN0", "program": "our DFT code", "values": {"volume": 14.38, "a": 9.606, "b": 14.416, "c": 5.026, "β": 97.44}, "vCPU_hours": 0.67, "longest_run": "Our DFT code, r²SCAN0 relaxation (24 atoms, 12 k-points, 8 steps): 36 s on 16 vCPUs (AMD EPYC)"}, {"method": "r²SCANh", "program": "our DFT code", "values": {"volume": 14.38, "a": 9.596, "b": 14.428, "c": 5.027, "β": 97.55}, "vCPU_hours": 0.57, "longest_run": "Our DFT code, r²SCANh relaxation (24 atoms, 12 k-points, 7 steps): 28 s on 16 vCPUs (AMD EPYC)"}]}, "without_a_value": [{"methods": ["AM05 in VASP"], "why": "It gave no result. The electrons did not reach self-consistency."}, {"methods": ["revTPSS in VASP"], "why": "It gave no result. The structure did not settle into a minimum."}], "notes_on_the_results": {"notes_on_several_methods": [{"methods": ["MACE-MPA-0 (a learned potential that was trained on PBE), at its own relaxed structure and not DFT's", "PET-MAD (a learned potential that was trained on r²SCAN), at its own relaxed structure and not DFT's", "PET-OMat (a learned potential that was trained on PBE), at its own relaxed structure and not DFT's", "PET-OMATPES (a learned potential that was trained on r²SCAN), at its own relaxed structure and not DFT's"], "note": "The two that learned r²SCAN differ by 4% in volume, so the structure above is doubtful, and the other's may be the nearer to r²SCAN's own."}, {"methods": ["BLYP", "PBE", "PBEsol", "revPBE", "RPBE", "B3LYP", "HSE06", "HSEsol", "PBE0"], "note": "Its relaxation moved far from the starting structure, so its bonding may differ from the real crystal's."}, {"methods": ["BLYP", "PBE", "PBEsol", "revPBE", "RPBE", "B3LYP", "HSE06", "HSEsol", "PBE0"], "note": "Its layers, chains or molecules are all but unbound in this functional, so its volume probably depends on where the relaxation stopped."}]}}